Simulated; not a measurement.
{"series": "Cu(P(CH3)3)(acac)* + H* → Cu(P(CH3)3)* + Hacac* (Hacac is acetylacetone (enol), C5H8O2) (acac is acetylacetonate, C5H7O2), on the clean faces of conductors", "what_changes": "the face", "about": "These values are gathered from the members' own records, and the series may have further members that aren't given here. A pair of members is compared in the methods that have both. The methods disagree on it if two put it in opposite orders, each by more than any stated margin, and it's otherwise too close to tell if one is within that margin. Signs are counted likewise. A percentage is null where the mean size is within the margin. Agreement between methods doesn't show that they're right.", "quantities": [{"quantity": "the reaction's energy, in eV", "methods_and_checks": ["Plane-wave PAW DFT. rev-vdW-DF2 made the structures and vibrations, from starts that learned potentials proposed, and r²SCAN+rVV10, optB88-vdW and RPBE are single points on those structures. optB88-vdW is close kin to rev-vdW-DF2, so their agreement shows little, and RPBE has no dispersion, so it binds large fragments too weakly. A star marks what is adsorbed. Each fragment is alone in its cell on a clean face, where a film that grows is crowded and rough. Energies are electronic, with no zero-point energy unless they say so. Against 9 binding energies of H, O and small molecules on Ru, Rh and Ir, derived from measurements, the mean absolute error was 0.33 eV (29% of the mean size) in rev-vdW-DF2, 0.49 (43%) in r²SCAN+rVV10, 0.33 (29%) in optB88-vdW and 0.29 (25%) in RPBE. In rev-vdW-DF2, all of them were too strong. RPBE's error is mostly that of NH₃ and two alkanes, which it binds too weakly or not at all. In rev-vdW-DF2, 7 differences between them of over 0.2 eV (0.61 on average) were 25% off, and 100% had the right sign. So rev-vdW-DF2 missed our pass mark (0.2 eV and 25%, with differences under 50% off and 85% right in sign). Trends between faces are barely tested. No measured case had a halogen, a precursor or a large ligand, or was on Mo or a compound. In all 26 whole reactions that were checked against tabulated enthalpies (of metal halides, carbonyls and RuO₄), all four methods put the way from the gaseous precursor to the film too far uphill, by a mean 1.6 to 1.9 eV a molecule (47% to 57% of the mean size). Their spread doesn't show this error, and how it's shared among the steps is unknown."], "members": [{"member": "Cu(111)", "rev-vdW-DF2": 0.24, "r²SCAN+rVV10": 0.56, "optB88-vdW": 0.27, "RPBE": -0.36}, {"member": "η₂-CuAl(001)", "rev-vdW-DF2": -0.44, "r²SCAN+rVV10": -0.32, "optB88-vdW": -0.33, "RPBE": -0.45}, {"member": "θ-CuAl₂(001)", "rev-vdW-DF2": 0.15, "r²SCAN+rVV10": 0.16, "optB88-vdW": 0.37, "RPBE": -0.11}, {"member": "θ-CuAl₂(101)", "rev-vdW-DF2": -0.15, "r²SCAN+rVV10": -0.11, "optB88-vdW": -0.08, "RPBE": 0.13}]}, {"quantity": "the barrier, as the rise from the reactants to the highest of them, the top and the products, in eV"}]}